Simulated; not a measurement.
{"step": "CHCCHCHCC* → CCHCHCC* + CH*", "face": "Ru(10-11)", "about": "Part of a network of reactions for the thermal atomic layer deposition of Ru on itself. The slab was cut from the crystal at rev-vdW-DF2's lattice (a = 2.711, c = 4.276 Å), and is 6.5 Å thick, with its lowest 50% of atoms held. In rev-vdW-DF2 its surface energy is 10% above that of the lowest face that was tried, (0001). In rev-vdW-DF2's tests of this slab with Cl, CO and an adatom, a finer k-mesh than the energies' moved an energy of adsorption by up to 0.02 eV (1.0%), a wider cell (where the site was the same) by 0.008 eV (0.4%), and more held layers by 0.09 eV (4.8%), where the percentages are of those energies' mean size.", "method": "Plane-wave PAW DFT in our DFT code. rev-vdW-DF2 made the structures and vibrations, from starts that learned potentials proposed, and r²SCAN+rVV10, optB88-vdW and RPBE are single points on those structures. optB88-vdW is close kin to rev-vdW-DF2, so their agreement shows little, and RPBE has no dispersion, so it binds large fragments too weakly. A star marks what is adsorbed. Each fragment is alone in its cell on a clean face, where a film that grows is crowded and rough. Energies are electronic, with no zero-point energy unless they say so. The slab is Ru56, with its lowest 28 atoms held, in a cell of 0.93 nm² by 22.5 Å, with a dipole correction. Its k-mesh is 2×2 shifted for structures and 3×3 for energies, which are extrapolated from a Gaussian smearing of 0.2 eV. Each energy had a search for lower electronic states. rev-vdW-DF2's also tested for a magnet, and the other methods have spin only where it found one. Wavenumbers are with the slab held still, so by the reduced mass the stretch of a bond to one of its atoms is too low, by up to about half where that atom is much the lighter. Reactants and products are each at their lowest found, and apart, from runs that aren't among those timed here. Atoms count as bonded within 1.22 times the sum of their covalent radii plus 0.1 Å, and hollows of different stacking aren't told apart.", "search": "The learned potential PET-MAD began 18 scans and 40 guesses with the bonds half made, and refined the lowest, which it also tried at 24 other places. Another learned potential climbed from 32 copies of the lowest tops. DFT tried 2 of the lowest paths, and a lower one may exist. Moves between sites and conformers are taken to be faster than the step. One calculator jumped between all these structures, which is the likely cause of any warning on its trajectory's energy.", "known_errors": ["Against 15 barriers of small molecules on Ru, Rh, Ir and NiAl, derived from measurements (three are those of functionals that match molecular beams, one of them RPBE), the mean absolute error was 0.41 eV (46% of the mean size) in rev-vdW-DF2, 0.50 (55%) in r²SCAN+rVV10, 0.35 (39%) in optB88-vdW and 0.16 (18%) in RPBE. On average rev-vdW-DF2 put the 7 from the gas 0.56 eV (77%) too low, the 5 splittings on the surface 0.29 eV (31%) too low and the 3 recombinations 0.28 eV (22%) too high. In rev-vdW-DF2, 29 differences between them of over 0.2 eV (0.87 on average) were 58% off, and 86% had the right sign. So rev-vdW-DF2 missed our pass mark (0.2 eV and 25%, with differences under 50% off and 85% right in sign). RPBE met it. Trends between faces are barely tested. No measured case had a halogen, a precursor or a large ligand, or was on Mo or a silicide.", "A random 162 steps were searched again on PET-MAD alone, about three times as hard and from another seed. In rev-vdW-DF2 its top was over 0.1 eV lower (about 14% of a typical barrier) in 24, and that much higher in 11. Only 10 of the lower ones were converged saddles that lead to the products, and those were at most 0.5 eV lower.", "As a test of the program alone, VASP made r²SCAN+rVV10 single points on the same structures for 1099 steps of smaller fragments without spin. Its barriers differed from our DFT code's by a mean 0.004 eV (0.6% of their mean size), and by at most 0.03."], "outcome": "The top is a saddle that was converged on DFT's forces, with a negative curvature along its mode. DFT relaxations from its two sides gave the structures before and after it. Those could stop at 0.05 eV/Å, so either may be a shelf and no true minimum.", "top_above_the_reactants_eV": {"rev-vdW-DF2": 0.98, "r²SCAN+rVV10": 1.02, "optB88-vdW": 1.03, "RPBE": 0.9, "range": "0.13 eV, 13% of their mean size (0.05 eV without RPBE)"}, "reaction_energy_eV": {"rev-vdW-DF2": -0.53, "r²SCAN+rVV10": -0.61, "optB88-vdW": -0.51, "RPBE": -0.65, "range": "0.14 eV, 24% of their mean size (0.10 eV without RPBE)", "signs": "agree"}, "rates": {"about": "By transition-state theory, at kT/h over the highest in free energy of the top and the two sides, with no tunnelling, diffusion or count of equivalent paths. Where two fragments meet, a constant is per site, and is to be multiplied by both coverages. The adsorbate's atoms vibrate harmonically on a rigid slab, with imaginary modes and those under 50 cm⁻¹ raised to that, which understates the entropy of what is loosely bound.", "°C": [200, 300, 400], "forward": {"rev-vdW-DF2_zero_point_change_to_the_top_eV": -0.07, "rev-vdW-DF2_prefactor_over_the_top_at_300_°C_per_s": "2.8e+13", "log10_rate_constant_per_s": {"rev-vdW-DF2": [3.7, 5.5, 6.8], "r²SCAN+rVV10": [3.3, 5.1, 6.5], "optB88-vdW": [3.2, 5.0, 6.4], "RPBE": [4.6, 6.2, 7.3], "range": [1.4, 1.2, 0.9], "range_without_RPBE": [0.5, 0.5, 0.4]}}, "backward": {"rev-vdW-DF2_zero_point_change_to_the_top_eV": -0.02, "rev-vdW-DF2_prefactor_over_the_top_at_300_°C_per_s": "1.2e+13", "log10_rate_constant_per_s": {"rev-vdW-DF2": [-2.8, 0.0, 2.0], "r²SCAN+rVV10": [-4.0, -1.0, 1.1], "optB88-vdW": [-3.1, -0.2, 1.8], "RPBE": [-3.2, -0.3, 1.7], "range": [1.2, 1.0, 0.9], "range_without_RPBE": [1.2, 1.0, 0.9]}}}, "in_rev-vdW-DF2": {"apart": {"CHCCHCHCC*": "C to 4 Ru; C to 2 Ru (×3); C to 1 Ru (×2)", "CH*": "C to 4 Ru", "CCHCHCC*": "C to 4 Ru; C to 2 Ru; C to 3 Ru"}, "along_the_path": {"before": {"eV_against_the_top_on_the_structures_mesh": -0.51, "parting_C7–C8_Å": 1.41, "bonded": "C to 4 Ru; C to 2 Ru (×2); C to 3 Ru"}, "top": {"eV_against_the_top_on_the_structures_mesh": 0.0, "parting_C7–C8_Å": 1.86, "bonded": "C to 4 Ru (×2); C to 2 Ru; C to 3 Ru"}, "after": {"eV_against_the_top_on_the_structures_mesh": -0.99, "parting_C7–C8_Å": 3.02, "bonded": "C to 4 Ru (×2); C to 2 Ru; C to 3 Ru"}}, "at_the_top": {"bonds_to_the_slab_Å": {"C1–Ru(s)": [2.03, 2.1, 2.32, 2.37], "C2–Ru(s)": [2.11, 2.21], "C7–Ru(s)": [2.09, 2.09, 2.12], "C8–Ru(s)": [2.13, 2.14, 2.2, 2.26]}, "own_bonds_Å": {"C1–C2": 1.36, "C2–C3": 1.42, "C3–H4": 1.09, "C3–C5": 1.37, "C5–H6": 1.09, "C5–C7": 1.44, "C7–C8": 1.86, "C8–H9": 1.1}, "bader_charge_e": -1.47, "bader_charges_e": {"C1": -0.42, "C2": -0.32, "C3": 0.04, "H4": 0.06, "C5": 0.02, "H6": 0.04, "C7": -0.41, "C8": -0.55, "H9": 0.07}, "work_function_eV": {"clean": 5.2, "with_it": 4.51}, "d_band_centre_of_the_bonded_atoms_when_clean_eV": -1.38, "largest_move_of_a_slab_atom_Å": 0.1, "wavenumbers_cm-1": "310i 120 193 216 281 302 330 356 374 394 460 483 538 692 708 732 865 917 961 1089 1126 1318 1427 1541 2920 3059 3080", "structure_Å": "C1 0.00 0.00 0.95; C2 -1.16 0.11 1.64; C3 -1.94 0.28 2.82; H4 -1.64 -0.16 3.78; C5 -3.11 0.98 2.65; H6 -3.83 1.11 3.46; C7 -3.37 1.41 1.29; C8 -5.20 1.45 0.97; H9 -5.44 1.42 2.05; Ru(s) 0.99 1.40 -0.25; Ru(s) 1.03 -1.29 -0.24; Ru(s) -1.66 -1.35 0.06; Ru(s) -1.66 1.45 0.09; Ru(s) -3.89 2.79 -0.19; Ru(s) -3.91 0.06 -0.25; Ru(s) -6.56 2.79 0.01; Ru(s) -6.49 0.03 0.03"}}, "run_times": ["a search for a fragment's poses with the learned potential PET-MAD (65 atoms): 434 s on 16 vCPUs (AMD EPYC).", "a search for a step's saddles with the learned potential PET-MAD (65 atoms): 701 s on 16 vCPUs (AMD EPYC).", "rev-vdW-DF2 search for a saddle and its ends in our DFT code, with the learned potential PET-MAD choosing the steps (65 atoms): 1,309 s on 16 vCPUs (Intel Xeon).", "rev-vdW-DF2 relaxation of a slab in our DFT code (56 atoms): 27 s on 16 vCPUs (AMD EPYC).", "rev-vdW-DF2 single point on a slab in our DFT code, with a search for lower electronic states, 3 runs (56 to 65 atoms): 19 to 473 s each on 16 vCPUs (AMD EPYC, Intel Xeon).", "r²SCAN+rVV10 single point on a slab in our DFT code, with a search for lower electronic states, 2 runs (56 to 65 atoms): 125 to 134 s each on 16 vCPUs (AMD EPYC).", "optB88-vdW single point on a slab in our DFT code, with a search for lower electronic states, 2 runs (56 to 65 atoms): 45 s each on 16 vCPUs (AMD EPYC).", "RPBE single point on a slab in our DFT code, with a search for lower electronic states, 2 runs (56 to 65 atoms): 60 to 65 s each on 16 vCPUs (Intel Xeon).", "searches for saddles and their ends with a learned potential, and not DFT (65 atoms): 23 s on one shared H100.", "rev-vdW-DF2 force constants of an adsorbate by finite differences in our DFT code, 2 runs (65 atoms): 590 to 830 s each on 16 vCPUs (Intel Xeon)."]}